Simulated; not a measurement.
{"formula": "LaCrO4", "space_group": "I4_1/amd", "property": "magnetic ground state among collinear orders", "method": {"name": "r²SCAN+U (U = 1 eV on Cr)", "program": "dft", "known_error": "On oxides and halides with a U in our tests, it told rightly whether a magnet has a net moment or is an antiferromagnet in 158 of 184, missed measured ordered moments by 0.3 μB on average, and gave an order to 10 of 11 that really have none. Its competing phases and elements may have used one too. Put on one zero, their energies agreed within 0.13 meV per atom in nine of ten, but about one magnetic run in fifty ended in another state."}, "notes": ["The moments are spins alone, and a site's is that within a sphere whose radius is about 0.4 of its atom's shortest bond."], "caution": "Some of these results are doubtful; see the notes after them.", "values": {"magnetic_order": "antiferromagnetic", "kind_of_order_is_decided_in_this_method": true, "net_moment_μB_per_formula_unit": 0.0, "site_moments_μB": {"Cr": [0.75, -0.75]}, "list_of_orders": [{"order": "the ground state's order (spins opposed in all of the Cr–Cr pairs at 4.06 Å, all at 6.13 Å and none at 6.18 Å)", "energy_meV_per_magnetic_atom": -9.1}, {"order": "spins opposed in 3/4 of the Cr–Cr pairs at 4.06 Å, 1/4 at 6.13 Å and half at 6.18 Å", "energy_meV_per_magnetic_atom": -6.4}, {"order": "spins opposed in half of the Cr–Cr pairs at 4.06 Å, half at 6.13 Å and all at 6.18 Å", "energy_meV_per_magnetic_atom": -5.1}, {"order": "spins opposed in half of the Cr–Cr pairs at 4.06 Å, half at 6.13 Å and half at 6.18 Å", "energy_meV_per_magnetic_atom": -5.0}, {"order": "parallel spins", "energy_meV_per_magnetic_atom": 0}]}, "structure": {"origin_choice": 2, "cell": {"a": 7.437, "c": 6.504}, "sites": [["La", "4a", 0, 0.75, 0.125], ["Cr", "4b", 0, 0.25, 0.375], ["O", "16h", 0, 0.0756, 0.2065]], "relaxed_in": "r²SCAN+U (U = 1 eV on Cr)", "starting_structure": "a guess, made by putting other elements into another crystal's structure, and relaxing or resizing it with learned potentials"}, "ground_state": {"method": "r²SCAN+U", "program": "dft", "energy_above_hull_meV_per_atom": 2}, "notes_on_the_results": {"notes": ["By their coarse meshes of k-points, the list's energies can be several meV off.", "Spins are opposed in all of the Cr–Cr pairs at 4.06 Å. The spins form alternating (110) layers, 2.6 Å apart.", "This is the lowest state found from 12 collinear starts. The list's distances and energies, per Cr, are from rougher runs with fewer k-points, on the structure relaxed from parallel spins. With the full k-points, and relaxed only where that promised a gain, this state lies 9.1 meV per Cr below parallel spins. Relaxing this order promised next to no gain, so its structure is the one to which the parallel start relaxed. The list leaves out further states, from −3.8 up.", "The electrons with a U may settle in several states, and this is the lowest that a search found in this cell.", "In our tests on oxides of tetravalent or pentavalent Cr, so narrow a gap in r²SCAN with a U was typically a quarter of HSE06's. So it may be several times too narrow, though the only one that we could set against measurement was too wide."]}}